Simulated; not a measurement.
{"formula": "Ba3Al2(PO4)4", "space_group": "P-1", "property": "orbital make-up of the electronic states", "method": {"name": "r²SCAN, with Löwdin's projections of the states", "program": "our DFT code", "known_error": "In our tests on 61 crystals, our DFT code and VASP agreed within 0.05 eV on a centre and 1 point on a share nine times in ten, but another choice of orbitals often changes a share by 10 to 60% of itself, and typically moves a centre by 0.1 eV, or by 0.3 for an early metal's d and 0.7 for a metal's p."}, "notes": ["Our DFT code projects the states on free atoms' orbitals, made orthogonal by Löwdin's method, and our own script averages over energy, so counts and shares are approximate.", "A shell's centre is the mean energy of the middle 80% of its filled states, over all its element's atoms, and its marks are the means around their 10% and 90% points. Its count includes its share of the bonds, so a formally empty shell has one too.", "What a shell has below the lowest energy that is counted, as in the 2s bands of N, O and F, is left out, so its count can be short.", "Energies are from the valence-band top, and states are counted down to −12 eV, or −17 for Ba 5p. A shell may have gaps between its marks, so its centre is a mean and needn't be a level. Weight in a distant band can pull a mark far out, and the centre too.", "The shares of the highest filled and the lowest empty state are means over any states that are degenerate with them. Those within 0.3 eV can differ, since a flatter band nearby can outweigh that state.", "The empty d shell of Ba is projected on for the shares, and not for the counts.", "The d shell of Ba is wide enough to take in part of the neighbours' states, so its weight in the filled states can be too high.", "These states are calculated without spin–orbit coupling, which would split Ba 5p.", "The remaining notes are on the crystal's structure and ground state.", "The gap in r²SCAN is typically 20 to 30% too narrow, by our tests."], "caution": "Some of these results are doubtful; see the notes after them.", "values": {"filled_shells": {"Ba 5p": {"electrons_per_atom": 5.9, "centre_eV": -10.04, "lower_mark_eV": -10.2, "upper_mark_eV": -8.6}, "Al 3p": {"electrons_per_atom": 0.7, "centre_eV": -5.19, "lower_mark_eV": -8.2, "upper_mark_eV": -2.2}, "P 3p": {"electrons_per_atom": 1.1, "centre_eV": -4.91, "lower_mark_eV": -6.9, "upper_mark_eV": -2.4}, "O 2p": {"electrons_per_atom": 5.1, "centre_eV": -2.64, "lower_mark_eV": -6.5, "upper_mark_eV": -0.5}}, "shares_within_0.3_eV_of_the_valence_band_top_percent": {"O 2p": 96, "Ba 5d": 1, "the rest": 2}, "shares_within_0.3_eV_of_the_conduction_band_bottom_percent": {"Ba 5d": 8, "O 2p": 3, "Al 3p": 3, "P 3p": 1, "the rest": 86}, "shares_of_the_highest_filled_state_percent": {"O 2p": 97, "Ba 5d": 1, "the rest": 2}, "shares_of_the_lowest_empty_state_percent": {"Ba 5d": 6, "Al 3p": 2, "O 2p": 1, "P 3p": 1, "the rest": 91}}, "structure": {"cell": {"a": 8.916, "b": 9.372, "c": 9.73, "alpha": 108.01, "beta": 93.36, "gamma": 108.02}, "sites": [["Ba", "2i", 0.0093, 0.2561, 0.1026], ["Ba", "2i", 0.3686, 0.6742, 0.6449], ["Ba", "2i", 0.423, 0.1934, 0.9267], ["Al", "2i", 0.195, 0.727, 0.2771], ["Al", "2i", 0.2388, 0.225, 0.5251], ["P", "2i", 0.1496, 0.911, 0.5974], ["P", "2i", 0.1642, 0.4441, 0.8223], ["P", "2i", 0.2777, 0.0355, 0.1917], ["P", "2i", 0.3991, 0.543, 0.2941], ["O", "2i", 0.0182, 0.5701, 0.1874], ["O", "2i", 0.0298, 0.1283, 0.4317], ["O", "2i", 0.1731, 0.0609, 0.0784], ["O", "2i", 0.1914, 0.8636, 0.1912], ["O", "2i", 0.1895, 0.3827, 0.6604], ["O", "2i", 0.1977, 0.3445, 0.9078], ["O", "2i", 0.2008, 0.88, 0.7342], ["O", "2i", 0.2056, 0.8044, 0.4671], ["O", "2i", 0.2521, 0.4755, 0.3577], ["O", "2i", 0.2438, 0.0872, 0.6178], ["O", "2i", 0.2536, 0.6242, 0.8872], ["O", "2i", 0.3032, 0.1549, 0.3477], ["O", "2i", 0.3638, 0.6716, 0.2355], ["O", "2i", 0.4382, 0.4194, 0.1756], ["O", "2i", 0.4419, 0.049, 0.1478], ["O", "2i", 0.4548, 0.3625, 0.58]], "relaxed_in": "r²SCAN", "starting_structure": "a calculated one from the Open Quantum Materials Database"}, "ground_state": {"method": "r²SCAN", "program": "our DFT code", "energy_above_hull_meV_per_atom": 0, "magnetic_order": "none"}, "notes_on_the_results": {"notes": ["The highest energy at which Ba 5p holds most of the states is −9.78 eV, and the next band begins 0.65 eV above that.", "The rest of the states lies in shells that aren't named, such as most elements' outer s, or in no orbital, as between the atoms. At the conduction-band bottom it is so large that the named shells are a poor description. Most metals' empty p shells aren't projected on, so their neighbours' counts and shares take in part of that weight."]}, "run_times": {"this_property": ["Our DFT code, r²SCAN single point with density of states, 2 runs (50 atoms, 3×3×3 k-mesh, 294-point k-mesh for the density of states): 4.0 to 4.1 min each on 16 vCPUs (AMD EPYC).", "Of these, the runs added for the analysis of the shells (methods run: r²SCAN) used 64 vCPU-minutes.", "Of these, the runs added for the analysis of the band edges (methods run: r²SCAN) used 65 vCPU-minutes.", "A calculation may also rest on runs that weren't added for it."]}}